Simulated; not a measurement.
{"step": "W(Cp)* + H* → W* + CpH*", "abbreviations": {"CpH": "cyclopentadiene, C5H6", "Cp": "cyclopentadienyl, C5H5"}, "face": "W(110)", "about": "Part of a network of reactions for the thermal atomic layer deposition of W on itself. The slab was cut from the crystal at rev-vdW-DF2's lattice (a = 3.172 Å), and is 6.7 Å thick, with its lowest 50% of atoms held. In rev-vdW-DF2's tests of this slab with Cl, CO and an adatom, a finer k-mesh than the energies' moved an energy of adsorption by up to 0.04 eV (2.1%), a wider cell (where the site was the same) by 0.010 eV (0.5%), and more held layers by 0.02 eV (0.8%), where the percentages are of those energies' mean size.", "method": "Plane-wave PAW DFT in our DFT code. rev-vdW-DF2 made the structures and vibrations, from starts that learned potentials proposed, and r²SCAN+rVV10, optB88-vdW and RPBE are single points on those structures. optB88-vdW is close kin to rev-vdW-DF2, so their agreement shows little, and RPBE has no dispersion, so it binds large fragments too weakly. A star marks what is adsorbed. Each fragment is alone in its cell on a clean face, where a film that grows is crowded and rough. Energies are electronic, with no zero-point energy unless they say so. The slab is W64, with its lowest 32 atoms held, in a cell of 1.14 nm² by 25 Å, with a dipole correction. Its k-mesh is 3×3 for structures and 3×3 for energies, which are extrapolated from a Gaussian smearing of 0.2 eV. Each energy had a search for lower electronic states. rev-vdW-DF2's also tested for a magnet, and the other methods have spin only where it found one. Wavenumbers are with the slab held still, so by the reduced mass the stretch of a bond to one of its atoms is too low, by up to about half where that atom is much the lighter. Reactants and products are each at their lowest found, and apart, from runs that aren't among those timed here. Atoms count as bonded within 1.22 times the sum of their covalent radii plus 0.1 Å, and hollows of different stacking aren't told apart.", "search": "The learned potential PET-MAD began 64 scans, and refined the lowest. Another learned potential climbed from 32 copies of the lowest tops. DFT tried 2 of the lowest paths, and a lower one may exist. Moves between sites and conformers are taken to be faster than the step. One calculator jumped between all these structures, which is the likely cause of any warning on its trajectory's energy.", "known_errors": ["Against 15 barriers of small molecules on Ru, Rh, Ir and NiAl, derived from measurements (three are those of functionals that match molecular beams, one of them RPBE), the mean absolute error was 0.41 eV (46% of the mean size) in rev-vdW-DF2, 0.50 (55%) in r²SCAN+rVV10, 0.35 (39%) in optB88-vdW and 0.16 (18%) in RPBE. On average rev-vdW-DF2 put the 7 from the gas 0.56 eV (77%) too low, the 5 splittings on the surface 0.29 eV (31%) too low and the 3 recombinations 0.28 eV (22%) too high. In rev-vdW-DF2, 29 differences between them of over 0.2 eV (0.87 on average) were 58% off, and 86% had the right sign. So rev-vdW-DF2 missed our pass mark (0.2 eV and 25%, with differences under 50% off and 85% right in sign). RPBE met it. Trends between faces are barely tested. No measured case had a halogen, a precursor or a large ligand, or was on Mo or a silicide.", "In all 26 whole reactions that were checked against tabulated enthalpies (of metal halides, carbonyls and RuO₄), all four methods put the way from the gaseous precursor to the film too far uphill, by a mean 1.6 to 1.9 eV a molecule (47% to 57% of the mean size). Their spread doesn't show this error, and how it's shared among the steps is unknown.", "A random 162 steps were searched again on PET-MAD alone, about three times as hard and from another seed. In rev-vdW-DF2 its top was over 0.1 eV lower (about 14% of a typical barrier) in 24, and that much higher in 11. Only 10 of the lower ones were converged saddles that lead to the products, and those were at most 0.5 eV lower.", "As a test of the program alone, VASP made r²SCAN+rVV10 single points on the same structures for 1099 steps of smaller fragments without spin. Its barriers differed from our DFT code's by a mean 0.004 eV (0.6% of their mean size), and by at most 0.03."], "outcome": "The top is a saddle that was converged on DFT's forces, with a negative curvature along its mode. DFT relaxations from its two sides gave the structures before and after it. Those could stop at 0.05 eV/Å, so either may be a shelf and no true minimum. It's the highest point of a path of several stages, not all of which DFT followed.", "top_above_the_reactants_eV": {"rev-vdW-DF2": 1.51, "r²SCAN+rVV10": 1.73, "optB88-vdW": 1.64, "RPBE": 2.24, "range": "0.73 eV, 41% of their mean size (0.22 eV without RPBE)"}, "reaction_energy_eV": {"rev-vdW-DF2": 0.55, "r²SCAN+rVV10": 0.66, "optB88-vdW": 0.67, "RPBE": 1.14, "range": "0.59 eV, 78% of their mean size (0.12 eV without RPBE)", "signs": "agree"}, "rates": {"about": "By transition-state theory, at kT/h over the highest in free energy of the top and the two sides, with no tunnelling, diffusion or count of equivalent paths. Where two fragments meet, a constant is per site, and is to be multiplied by both coverages. The adsorbate's atoms vibrate harmonically on a rigid slab, with imaginary modes and those under 50 cm⁻¹ raised to that, which understates the entropy of what is loosely bound.", "°C": [200, 300, 400], "forward": {"rev-vdW-DF2_zero_point_change_to_the_top_eV": -0.03, "rev-vdW-DF2_prefactor_over_the_top_at_300_°C_per_s": "4.7e+11", "log10_rate_constant_per_s": {"rev-vdW-DF2": [-4.1, -1.3, 0.6], "r²SCAN+rVV10": [-6.4, -3.3, -1.0], "optB88-vdW": [-5.5, -2.5, -0.3], "RPBE": [-11.9, -7.8, -4.9], "range": [7.8, 6.5, 5.5], "range_without_RPBE": [2.3, 2.0, 1.6]}}, "backward": {"rev-vdW-DF2_zero_point_change_to_the_top_eV": -0.06, "rev-vdW-DF2_prefactor_over_the_top_at_300_°C_per_s": "6.3e+12", "log10_rate_constant_per_s": {"rev-vdW-DF2": [3.2, 4.9, 6.1], "r²SCAN+rVV10": [2.1, 4.0, 5.3], "optB88-vdW": [3.1, 4.8, 6.0], "RPBE": [1.6, 3.6, 5.0], "range": [1.6, 1.3, 1.1], "range_without_RPBE": [1.1, 0.9, 0.8]}}}, "in_rev-vdW-DF2": {"apart": {"W(Cp)*": "W to 4 W", "H*": "H to 3 W", "W*": "W to 4 W", "CpH*": "C to 2 W (×2); C to 1 W (×2); H to 1 W"}, "along_the_path": {"before": {"eV_against_the_top_on_the_structures_mesh": -0.78, "parting_W1–C6_Å": 2.25, "forming_C8–H12_Å": 1.11, "bonded": "W to 4 W; C to 1 W (×2); C to 3 W; C to 2 W"}, "top": {"eV_against_the_top_on_the_structures_mesh": 0.0, "parting_W1–C6_Å": 3.21, "forming_C8–H12_Å": 1.15, "bonded": "W to 4 W; C to 1 W (×4); C to 3 W; H to 1 W"}, "after": {"eV_against_the_top_on_the_structures_mesh": -0.69, "parting_W1–C6_Å": 3.91, "forming_C8–H12_Å": 1.17, "bonded": "W to 4 W; C to 3 W; C to 1 W (×3); C to 2 W; H to 1 W"}}, "at_the_top": {"bonds_to_the_slab_Å": {"W1–W(s)": [2.44, 2.46, 2.71, 2.86], "C2–W(s)": [2.24], "C4–W(s)": [2.41], "C6–W(s)": [2.44], "C8–W(s)": [2.52], "C10–W(s)": [2.39, 2.5, 2.61], "H12–W(s)": [2.09]}, "own_bonds_Å": {"C2–C4": 1.43, "C4–C6": 1.48, "C6–C8": 1.54, "C2–C10": 1.5, "C8–C10": 1.54, "C8–H12": 1.15}, "bader_charge_e": -1.12, "bader_charges_e": {"W1": -0.19, "C2": -0.23, "C4": -0.15, "C6": -0.23, "C8": -0.05, "C10": -0.38}, "work_function_eV": {"clean": 5.02, "with_it": 3.92}, "d_band_centre_of_the_bonded_atoms_when_clean_eV": 0.0, "largest_move_of_a_slab_atom_Å": 0.24, "wavenumbers_cm-1": "124i 37 99 117 162 188 230 291 298 369 520 620 685 729 754 837 852 863 914 940 953 980 1024 1053 1121 1179 1211 1266 1324 1510 2398 2756 2884 2907 2994 3106", "structure_Å": "W1 0.00 0.00 1.84; C2 5.43 -1.05 2.14; H3 6.39 -1.35 2.56; C4 4.21 -1.76 2.37; H5 4.15 -2.78 2.75; C6 3.05 -0.85 2.36; H7 2.30 -1.09 3.14; C8 3.67 0.56 2.46; H9 3.71 0.96 3.49; C10 5.08 0.38 1.88; H11 5.85 1.09 2.27; H12 3.01 1.36 1.96; W(s) 1.96 -1.33 0.23; W(s) 1.04 1.24 -0.02; W(s) -0.79 -1.42 0.02; W(s) -1.71 1.19 0.11; W(s) 4.75 -1.45 0.04; W(s) 3.81 1.22 0.03; W(s) 6.55 1.20 0.03"}}, "run_times": ["a search for a fragment's poses with the learned potential PET-MAD (75 atoms): 507 s on 16 vCPUs (Intel Xeon).", "a search for a step's saddles with the learned potential PET-MAD (76 atoms): 2,277 s on 16 vCPUs (AMD EPYC).", "rev-vdW-DF2 search for a saddle and its ends in our DFT code, with the learned potential PET-MAD choosing the steps (76 atoms): 2,350 s on 16 vCPUs (AMD EPYC).", "rev-vdW-DF2 relaxation of a slab in our DFT code (64 atoms): 78 s on 16 vCPUs (Intel Xeon).", "rev-vdW-DF2 single point on a slab in our DFT code, with a search for lower electronic states, 3 runs (64 to 76 atoms): 122 to 322 s each on 16 vCPUs (AMD EPYC, Intel Xeon).", "r²SCAN+rVV10 single point on a slab in our DFT code, with a search for lower electronic states, 2 runs (64 to 76 atoms): 151 to 356 s each on 16 vCPUs (AMD EPYC, Intel Xeon).", "optB88-vdW single point on a slab in our DFT code, with a search for lower electronic states, 2 runs (64 to 76 atoms): 45 to 87 s each on 16 vCPUs (AMD EPYC).", "RPBE single point on a slab in our DFT code, with a search for lower electronic states, 2 runs (64 to 76 atoms): 29 to 172 s each on 16 vCPUs (AMD EPYC, Intel Xeon).", "searches for saddles and their ends with a learned potential, and not DFT (76 atoms): 17 s on one shared H100.", "rev-vdW-DF2 force constants of an adsorbate by finite differences in our DFT code, 2 runs (76 atoms): 1,108 to 1,160 s each on 16 vCPUs (AMD EPYC)."]}